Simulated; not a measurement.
{"what": "The passage of one Mg atom through monolayer 1H-MoSe₂ with one Mo vacancy.", "series": ["Metals through monolayer 1H-MoSe₂ with one Mo vacancy (the metal changes)", "Mg through openings in monolayer 1H-MoSe₂ (the opening changes)", "Mg through sheets with one metal vacancy (the sheet changes)"], "method": "Plane-wave PAW DFT in our DFT code, with a smooth cutoff about 450 eV, Gaussian smearing of 0.01 eV, a dipole correction and a search for lower electronic states at each minimum and top. Structures, and every value that names no other method, are from r²SCAN+rVV10 on Γ alone, at its own lattice constant. The values of HSE06+rVV10, rev-vdW-DF2, RPBE are single points at those structures, and not their own minima or saddles. HSE06's rVV10 has our DFT code's own fitted damping. RPBE has no dispersion. Each value under energies includes the change that r²SCAN+rVV10 gave on a Γ-centred 3×3 k-mesh. The periodic cell is neutral, with one guest, and the sheet free-standing, with no substrate, metal film or field. Energies are static, with no zero-point or thermal terms, and with collinear spin and no spin–orbit coupling.", "search": "The learned potential PET-MAD-S 1.6 proposed the structures: it dropped the atom on up to ten spots of each face (or of one, where they're alike) and put it at 16 random places in the sheet, all within 2.5 Å of the defect's middle. The minima and tops given here were then relaxed in r²SCAN+rVV10, with every atom free and the cell fixed, the tops by a climbing elastic band. The atom was also dropped into the widest channel in r²SCAN+rVV10 itself. The path is the lowest over all those hops, which may be joined through copies by symmetry. Hops that looked far lower than the highest weren't climbed. No path was tried on which the atom stays behind in place of one of the sheet's, so a lower route may exist.", "lab_check": "The barriers are unchecked, as we found no measured one for a metal's passage through a known opening. Against related measurements, mostly on supported sheets or bulk crystals, r²SCAN+rVV10 missed two of our marks. Taking a top under the free atom's energy plus 0.3 eV as passable, it gave 4 of 5 reported outcomes (3 of them inferred with DFT's help), but not the only one that was blocked, Au at bilayer silica. For K on graphene it gave a binding 46% (0.46 eV) stronger, and a height just over 7% lower, than those on graphite, against marks of 25% and 7%. It met our marks on 6 bond lengths in graphene's holes (1.2% off on average; 4 are EXAFS fits of N-doped carbon powders) and on adatoms' sites and magnetism (5 of 6 right, but not Co's site).", "known_errors": "The search can miss a lower path or minimum. A second one, with other random starts and twice the effort, moved 5 of 58 random cases' barriers by over 0.1 eV: one down by 0.4 eV (53%), and four up by 8 to 14%. Another learned potential led DFT to a barrier over 0.1 eV lower in 2 of 27 (by 4 to 5%), and to such a deeper minimum in 1 of 28 (by 7% of its binding). Cells about twice as large moved 10 barriers by 0.05 eV on average (1.5% of their mean, but 45% of the smallest), and their binding energies by up to 7%, though the cases that depend most on the k-mesh weren't among them. In 4 cases VASP, on the same structures, differed by up to 0.02 eV in the barrier (at most 8%) and up to 0.13 eV in the binding energy (29% of that one).", "definitions": "A minimum counts if the guest has pulled none of the sheet's atoms from its place and lies within 3.3 Å of the defect's axis, or else only where no other was found. A landing is the lowest such one that an atom dropped from that side relaxed into, which can lie within the sheet, or at which the proposed paths stopped at over 2.2 Å from the middle on that side, if the way from there has the same top. A barrier is the path's top over that landing, so it leaves out the energy to get away again afterwards. The binding energy is the free atom's and the empty sheet's, less that of the deepest minimum that counts, which needn't lie on the path. A height is over the sheet's middle plane, as that lies about the atom. The solid metal is hcp Mg.", "empty_sheet": {"cell": "Mo26Se54", "unstrained_lattice_constant_A": 3.304, "faces_are_alike": true, "widest_straight_channel_radius_to_the_nuclei_A": 1.9, "cell_moment_muB": {"r²SCAN+rVV10": 4.0, "HSE06+rVV10": 4.0, "rev-vdW-DF2": 4.0, "RPBE": 4.0}, "highest_filled_and_lowest_empty_level_from_the_upper_vacuum_eV": {"r²SCAN+rVV10": [-5.33, -4.96], "HSE06+rVV10": [-5.62, -4.79]}, "about": "This is the lowest form that was found from starts near the plain cut. One whose atoms have hopped to other sites could be lower.", "largest_move_as_the_opening_relaxed_A": 0.11}, "free_atom_moment_muB": {"r²SCAN+rVV10": 0.0, "HSE06+rVV10": 0.0, "rev-vdW-DF2": 0.0, "RPBE": 0.0}, "outcome": "From above the atom relaxes as far as it does from below, so no barrier was found on the way in. What holds it back is the depth of its minimum. In r²SCAN+rVV10 the opening holds the atom 4.6 eV more tightly than the perfect sheet does, so getting away costs more than passing.", "energies": {"barrier_from_above_eV": {"r²SCAN+rVV10": 0.0}, "binding_energy_eV": {"r²SCAN+rVV10": 5.06, "HSE06+rVV10": 5.21, "rev-vdW-DF2": 4.26, "RPBE": 3.97}, "deepest_minimum_over_the_solid_metal_eV": {"r²SCAN+rVV10": -3.25}, "deepest_minimum_over_an_adatom_on_the_perfect_sheet_eV": {"r²SCAN+rVV10": -4.63, "HSE06+rVV10": -4.82, "rev-vdW-DF2": -3.92, "RPBE": -3.95}}, "agreement": {"binding_energy": "The 4 functionals span 1.24 eV (25% of r²SCAN+rVV10's value), and agree on the sign."}, "landing_from_above": {"height_A": 0.0, "nearest_neighbours_A": {"Se": [2.62, 2.62, 2.65, 2.65, 2.65, 2.65]}, "guest_hirshfeld_moment_muB": 0.04, "guest_bader_charge_e": 1.67, "largest_move_of_a_sheet_atom_A": 0.21, "cell_moment_muB": {"r²SCAN+rVV10": 2.0, "HSE06+rVV10": 2.0, "rev-vdW-DF2": 2.0, "RPBE": 2.0}, "highest_filled_and_lowest_empty_level_from_the_upper_vacuum_eV": {"r²SCAN+rVV10": [-5.43, -5.16], "HSE06+rVV10": [-5.73, -5.04]}}, "structures": {"about": "Cartesian positions in Å, from r²SCAN+rVV10, of the guest and of 24 of the sheet's atoms about its way.", "cell": [[14.866, 8.583, 0.0], [-14.866, 8.583, 0.0], [0.0, 0.0, 17.0]], "empty": ["Mo 3.31 0.01 0.00", "Se 4.94 -0.96 1.66", "Se 4.94 -0.96 -1.66", "Se -3.25 1.88 1.64", "Se -3.25 1.88 -1.64", "Se 1.57 -0.91 1.59", "Se 1.57 -0.91 -1.59", "Mo -1.61 2.92 0.00", "Se 0.03 1.91 1.59", "Se 0.03 1.91 -1.59", "Se -1.64 4.80 1.67", "Mo 1.69 2.92 0.00", "Se 3.31 1.91 1.66", "Se 3.31 1.91 -1.66", "Mo -1.68 -2.93 0.00", "Se 0.00 -3.82 1.66", "Se 0.00 -3.82 -1.66", "Mo 1.65 -2.88 0.00", "Se 3.30 -3.80 1.66", "Se 3.30 -3.80 -1.66", "Se -4.98 -0.98 1.67", "Mo -3.33 -0.07 0.00", "Se -1.64 -0.98 1.59", "Se -1.64 -0.98 -1.59"], "landing_from_above": ["Mg 0.01 0.00 0.00", "Mo 3.37 -0.02 0.00", "Se 5.00 -0.97 1.67", "Se 4.99 -0.97 -1.67", "Se -3.25 1.88 1.63", "Se -3.25 1.88 -1.63", "Se 1.74 -1.00 1.69", "Se 1.74 -1.00 -1.69", "Mo -1.62 2.98 0.00", "Se 0.01 2.05 1.67", "Se 0.01 2.05 -1.67", "Se -1.66 4.84 1.67", "Mo 1.68 2.97 0.00", "Se 3.30 1.90 1.65", "Se 3.30 1.90 -1.65", "Mo -1.73 -2.94 0.00", "Se 0.00 -3.81 1.65", "Se 0.00 -3.81 -1.65", "Mo 1.71 -2.91 0.00", "Se 3.34 -3.84 1.67", "Se 3.34 -3.84 -1.67", "Se -5.02 -0.99 1.67", "Mo -3.39 -0.09 0.00", "Se -1.77 -1.04 1.68", "Se -1.77 -1.04 -1.67"]}, "run_times": ["relaxation with r²SCAN+rVV10 in our DFT code (3 atoms): 7 s on 8 vCPUs (AMD EPYC).", "starting structures, relaxed by the learned potential PET-MAD-S 1.6 (80 atoms): 45 s on 4 vCPUs (AMD EPYC).", "r²SCAN+rVV10 relaxations in our DFT code, with searches for lower electronic states, 24 runs (80 to 81 atoms): 198 to 992 s each on 16 vCPUs (AMD EPYC, AMD EPYC 9755).", "a search for resting places and paths, by the learned potential PET-MAD-S 1.6 (81 atoms): 190 s on 8 vCPUs (AMD EPYC).", "single points in our DFT code, with searches for lower electronic states, by r²SCAN+rVV10, rev-vdW-DF2, RPBE, 3 runs (1 to 81 atoms): 26 to 1,484 s each on 16 vCPUs (AMD EPYC).", "HSE06+rVV10 single point in our DFT code, started from r²SCAN+rVV10's, with searches for lower electronic states, 2 runs (1 to 81 atoms): 22 to 112 s each on one H100.", "HSE06+rVV10 single point in our DFT code, started from r²SCAN+rVV10's, with searches for lower electronic states (80 atoms): 81 s on one H200.", "r²SCAN+rVV10 relaxation of the solid metal in our DFT code (2 atoms): 8 s on 8 vCPUs (AMD EPYC)."]}